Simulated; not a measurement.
{"material": "amorphous Zr₆₃Si₂₉Y₈ oxide", "nominal_atomic_percent": {"O": 66.22, "Si": 9.8, "Y": 2.7, "Zr": 21.28}, "how_its_cells_were_made": "The learned potential PET-MAD-S 1.6 cooled 6 melts of about 99 atoms (starting temperature 3700 to 4300 K) at 81 to 94 K/ps, with its pressure corrected to DFT's, to 45% of their starting temperature, and then to 300 K in a few ps. VASP, in r²SCAN+rVV10 without spin, then relaxed each glass's atoms and volume at 0 K. Springs kept the hot anions from pairing. So fast a quench leaves more disorder than a real glass has, and the composition may really crystallise or unmix.", "cell": "Number 6 of 6. One cell's values scatter about the glass's.", "atoms_in_the_cell": {"O": 65, "Si": 10, "Y": 2, "Zr": 21}, "structure": {"method": "A learned potential's quench, last relaxed in r²SCAN+rVV10 by our DFT code.", "cubic_cell_side_angstrom": 10.753, "positions_angstrom": {"O": [[6.98, 9.11, 1.28], [4.13, 6.12, 7.5], [1.61, 9.36, 1.8], [7.46, 2.85, 2.15], [4.34, 9.61, 0.78], [2.8, 2.19, 3.51], [7.5, 1.8, 5.21], [6.02, 7.91, 3.62], [3.23, 9.91, 9.17], [1.68, 4.72, 8.99], [1.77, 3.38, 1.53], [10.46, 5.23, 0.53], [1.34, 7.16, 0.02], [8.23, 6.11, 7.57], [7.51, 6.65, 5.05], [5.7, 9.25, 9.35], [3.63, 10.33, 4.22], [4.96, 1.77, 5.02], [8.66, 8.36, 9.57], [9.97, 5.95, 5.48], [4.04, 7.28, 9.85], [6.16, 5.73, 9.29], [10.43, 3.92, 7.52], [8.07, 6.55, 0.59], [8.56, 8.92, 6.86], [3.73, 8.25, 2.81], [0.93, 4.86, 3.7], [1.77, 0.67, 7.17], [0.68, 7.59, 3.96], [5.92, 3.27, 8.62], [8.82, 0.32, 2.21], [9.9, 0.65, 6.36], [4.71, 3.95, 2.38], [8.36, 10.62, 8.96], [3.22, 6.59, 4.45], [9.85, 2.8, 1.57], [10.73, 9.59, 8.44], [0.06, 10.69, 0.15], [6.15, 0.54, 7.14], [9.64, 8.51, 1.34], [1.21, 2.07, 9.18], [2.99, 6.0, 1.63], [1.51, 5.26, 6.58], [5.04, 4.87, 4.77], [0.87, 2.19, 5.48], [2.71, 8.42, 6.5], [0.98, 10.11, 4.93], [10.56, 6.52, 8.6], [5.58, 8.32, 6.73], [7.89, 4.25, 5.95], [7.94, 1.28, 0.14], [5.41, 6.98, 1.27], [3.62, 3.91, 10.56], [6.3, 10.31, 4.6], [8.22, 2.47, 7.92], [8.21, 4.09, 10.33], [0.66, 0.84, 2.62], [4.82, 1.0, 2.5], [5.12, 1.01, 10.07], [6.99, 5.39, 2.72], [8.53, 8.73, 3.9], [2.45, 0.84, 0.49], [9.57, 3.12, 4.15], [9.5, 6.09, 2.89], [3.52, 3.53, 7.27]], "Si": [[6.25, 0.86, 5.58], [8.45, 5.79, 6.01], [0.7, 0.56, 5.94], [1.26, 0.12, 1.31], [0.55, 5.32, 7.89], [8.54, 1.8, 1.58], [3.94, 1.13, 3.9], [4.6, 10.25, 10.06], [9.13, 9.35, 8.27], [10.7, 6.11, 4.01]], "Y": [[10.32, 9.57, 3.23], [6.6, 3.57, 4.05]], "Zr": [[7.12, 8.57, 5.52], [4.08, 8.19, 7.9], [1.64, 2.88, 7.48], [1.73, 4.99, 0.33], [8.61, 10.04, 0.33], [2.47, 8.54, 4.55], [3.67, 2.58, 1.41], [4.69, 5.99, 2.95], [3.02, 7.9, 0.88], [7.7, 4.4, 8.5], [6.87, 1.33, 8.87], [7.79, 7.37, 2.61], [5.28, 9.57, 2.67], [0.62, 2.87, 3.25], [1.35, 0.13, 9.2], [3.44, 5.25, 5.89], [10.07, 7.09, 10.54], [9.28, 2.58, 6.04], [8.58, 4.6, 1.43], [6.28, 7.42, 10.37], [4.45, 4.6, 8.9]]}}, "density": {"method": "The volume that VASP's r²SCAN+rVV10 gave after the learned potential's quench.", "known_error": "It was 4% from the measured density (root mean square) in 45 oxide glasses and dense films.", "g_per_cm3": 4.56}, "thermal_conductivity": {"method": "Calculated by the harmonic theory of Allen and Feldman, in r²SCAN+rVV10 without spin, by our plane-wave PAW DFT code. That relaxed the cell's atoms again at its volume, to 0.003 eV/Å, and found its force constants by perturbation theory, at 500 eV and Γ. They were interpolated to 4×4×4 wavevectors, with the long-ranged forces of the Born charges. A mode's diffusivity sums its couplings to the others by the heat flux, and we gave that sum's delta function a Gaussian's standard deviation of 1.2 meV, which is four spacings of the lower half of the modes. The modes have Bose–Einstein statistics, and the structure is frozen at every temperature. Anharmonicity, the long free paths of sound waves, any electrons' heat and a film's interfaces are left out.", "known_error": "It usually reads low, and it failed its check on films. For about 55 bulk oxide glasses at room temperature, it gave a median 0.8 of the measured value, and 0.65 to 1.1 for eight in ten. About a quarter of those were measured as diffusivities, which we multiplied by our own heat capacities. For 19 oxide and nitride films the median was 0.8 too, but that range was 0.5 to 1.6, and it predicted the changes between one laboratory's films no better than assuming none. In–Zn and In–Ga–Zn oxides read 0.45 to 0.75, and no oxide of Hf or Zr could be checked. Other temperatures are nearly unchecked, and the cold values can be much lower still, as Si₃N₄'s was at 100 K.", "at_300_k_w_per_m_k": 0.878, "along_x_y_and_z_at_300_k_w_per_m_k": [0.872, 0.899, 0.864], "by_temperature_w_per_m_k": {"100 K": 0.446, "150 K": 0.62, "200 K": 0.738, "250 K": 0.82, "300 K": 0.878, "400 K": 0.952, "500 K": 0.995, "600 K": 1.02}}, "dielectric_response": {"method": "Perturbation theory in r²SCAN+rVV10 by our DFT code, on a shifted 2×2×2 mesh, with the ions' part from the harmonic modes at Γ. One soft mode can dominate that part in a cell.", "known_error": "These weren't themselves checked against measurements. In 356 oxide cells both constants were a median 2% above those of a method in VASP, whose static constant erred by about 25% against measured oxides. That one was 1.6 to 1.8 times too high for five of nine films with much La or Zr, and only 0.4 to 0.6 of the four highest measured constants, those of Nb₂O₅, SrTa₂O₆, LaLuO₃ and a bismuth borate.", "electronic_dielectric_constant": 3.88, "static_dielectric_constant": 16.0, "mean_born_charges_e": {"O": -2.27, "Si": 3.46, "Y": 4.02, "Zr": 4.98}}, "run_times": ["r²SCAN+rVV10 relaxation, perturbation theory with a field and Allen–Feldman sums in our DFT code (98 atoms): 430 s on 16 vCPUs (AMD EPYC)."]}